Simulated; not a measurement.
{"material": "amorphous Hf₈₂Zr₁₀La₈ oxide", "nominal_atomic_percent": {"Hf": 27.7, "La": 2.7, "O": 66.22, "Zr": 3.38}, "how_its_cells_were_made": "The learned potential PET-MAD-S 1.6 cooled 6 melts of about 100 atoms (starting temperature 4300 to 4500 K) at 94 to 99 K/ps, with its pressure corrected to DFT's, to 45% of their starting temperature, and then to 300 K in a few ps. VASP, in r²SCAN+rVV10 without spin, then relaxed each glass's atoms and volume at 0 K. Springs kept the hot anions from pairing. So fast a quench leaves more disorder than a real glass has, and the composition may really crystallise or unmix.", "cell": "Number 6 of 6. One cell's values scatter about the glass's.", "atoms_in_the_cell": {"Hf": 28, "La": 2, "O": 65, "Zr": 3}, "structure": {"method": "A learned potential's quench, last relaxed in r²SCAN+rVV10 by our DFT code.", "cubic_cell_side_angstrom": 10.649, "positions_angstrom": {"Hf": [[7.45, 4.94, 2.05], [6.04, 3.79, 9.85], [0.79, 10.4, 3.43], [9.18, 9.49, 8.73], [3.08, 5.03, 5.41], [5.3, 2.47, 6.16], [9.52, 3.19, 8.55], [5.74, 6.26, 6.84], [0.41, 5.11, 0.42], [1.01, 9.6, 6.8], [3.93, 0.68, 0.07], [2.22, 3.0, 2.61], [9.63, 2.37, 2.77], [1.54, 2.04, 5.86], [5.53, 2.25, 2.75], [4.3, 9.79, 6.71], [0.07, 5.15, 4.15], [8.05, 6.41, 9.71], [8.67, 7.86, 5.37], [2.59, 6.96, 8.24], [7.9, 4.22, 5.27], [2.91, 7.99, 4.3], [7.6, 0.39, 0.81], [0.68, 0.9, 10.43], [6.51, 0.94, 8.53], [8.6, 0.44, 5.62], [10.39, 6.08, 7.56], [9.59, 8.05, 1.57]], "La": [[5.99, 8.79, 2.95], [2.71, 3.69, 8.72]], "O": [[2.58, 9.46, 2.86], [0.57, 2.73, 7.5], [1.82, 6.24, 4.2], [6.33, 0.5, 2.46], [9.05, 4.43, 7.01], [7.48, 2.21, 5.79], [3.9, 5.6, 7.47], [0.37, 10.42, 8.62], [6.49, 7.31, 10.55], [5.7, 3.82, 1.36], [1.87, 1.36, 3.93], [0.12, 2.98, 10.17], [3.7, 1.86, 1.74], [9.74, 5.13, 9.31], [0.69, 7.85, 8.0], [0.89, 6.98, 1.12], [7.25, 6.47, 5.52], [4.29, 6.6, 5.14], [3.29, 3.13, 6.37], [0.08, 0.61, 5.76], [7.92, 9.24, 1.64], [9.75, 3.26, 4.64], [4.49, 9.24, 4.83], [9.44, 0.57, 3.6], [2.21, 10.22, 0.13], [5.86, 4.37, 5.9], [6.58, 5.41, 8.48], [3.79, 4.21, 3.26], [2.31, 4.4, 1.06], [0.63, 1.53, 1.8], [5.76, 0.52, 6.69], [0.36, 9.46, 1.66], [1.5, 5.66, 9.37], [2.6, 0.36, 6.63], [2.76, 8.38, 6.73], [9.41, 7.9, 3.55], [5.28, 8.13, 7.66], [9.58, 9.25, 6.57], [7.08, 3.43, 3.49], [8.26, 2.23, 1.43], [9.14, 6.05, 1.13], [1.58, 3.75, 4.56], [6.07, 6.25, 2.36], [8.72, 5.28, 3.64], [7.54, 9.53, 4.95], [1.56, 5.47, 6.79], [4.59, 10.45, 8.88], [9.36, 0.3, 10.38], [5.16, 2.64, 8.28], [1.13, 8.97, 4.83], [7.61, 4.65, 0.03], [4.38, 4.88, 10.18], [7.68, 2.58, 8.97], [4.7, 9.52, 0.83], [5.92, 1.49, 10.56], [9.24, 8.09, 10.18], [3.35, 7.77, 9.92], [8.32, 0.45, 7.66], [4.69, 1.84, 4.44], [7.12, 9.91, 9.61], [0.18, 4.09, 2.32], [2.51, 1.77, 9.84], [8.62, 7.29, 7.86], [3.59, 7.23, 2.3], [10.08, 6.4, 5.62]], "Zr": [[4.22, 5.35, 1.56], [5.3, 8.6, 9.76], [2.32, 8.45, 1.1]]}}, "density": {"method": "The volume that VASP's r²SCAN+rVV10 gave after the learned potential's quench.", "known_error": "It was 4% from the measured density (root mean square) in 45 oxide glasses and dense films.", "g_per_cm3": 9.06}, "thermal_conductivity": {"method": "Calculated by the harmonic theory of Allen and Feldman, in r²SCAN+rVV10 without spin, by our plane-wave PAW DFT code. That relaxed the cell's atoms again at its volume, to 0.003 eV/Å, and found its force constants by perturbation theory, at 500 eV and Γ. They were interpolated to 4×4×4 wavevectors, with the long-ranged forces of the Born charges. A mode's diffusivity sums its couplings to the others by the heat flux, and we gave that sum's delta function a Gaussian's standard deviation of 1.1 meV, which is four spacings of the lower half of the modes. The modes have Bose–Einstein statistics, and the structure is frozen at every temperature. Anharmonicity, the long free paths of sound waves, any electrons' heat and a film's interfaces are left out.", "known_error": "It usually reads low, and it failed its check on films. For about 55 bulk oxide glasses at room temperature, it gave a median 0.8 of the measured value, and 0.65 to 1.1 for eight in ten. About a quarter of those were measured as diffusivities, which we multiplied by our own heat capacities. For 19 oxide and nitride films the median was 0.8 too, but that range was 0.5 to 1.6, and it predicted the changes between one laboratory's films no better than assuming none. In–Zn and In–Ga–Zn oxides read 0.45 to 0.75, and no oxide of Hf or Zr could be checked. Other temperatures are nearly unchecked, and the cold values can be much lower still, as Si₃N₄'s was at 100 K.", "cautions": ["Some of these results are doubtful; see the notes after them."], "at_300_k_w_per_m_k": 0.892, "along_x_y_and_z_at_300_k_w_per_m_k": [0.903, 0.889, 0.883], "by_temperature_w_per_m_k": {"100 K": 0.446, "150 K": 0.612, "200 K": 0.737, "250 K": 0.827, "300 K": 0.892, "400 K": 0.972, "500 K": 1.02, "600 K": 1.04}, "notes_on_the_results": {"cautions": ["In this cell, some interpolated modes away from Γ are imaginary, and are left out."]}}, "dielectric_response": {"method": "Perturbation theory in r²SCAN+rVV10 by our DFT code, on a shifted 2×2×2 mesh, with the ions' part from the harmonic modes at Γ. One soft mode can dominate that part in a cell.", "known_error": "These weren't themselves checked against measurements. In 356 oxide cells both constants were a median 2% above those of a method in VASP, whose static constant erred by about 25% against measured oxides. That one was 1.6 to 1.8 times too high for five of nine films with much La or Zr, and only 0.4 to 0.6 of the four highest measured constants, those of Nb₂O₅, SrTa₂O₆, LaLuO₃ and a bismuth borate.", "electronic_dielectric_constant": 4.48, "static_dielectric_constant": 23.5, "mean_born_charges_e": {"Hf": 5.05, "La": 4.46, "O": -2.54, "Zr": 5.0}}, "run_times": ["r²SCAN+rVV10 relaxation, perturbation theory with a field and Allen–Feldman sums in our DFT code (98 atoms): 773 s on 16 vCPUs (AMD EPYC)."]}